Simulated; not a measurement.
{"formula": "Ba4LaTa10O30", "space_group": "Imm2", "property": "relaxed structure and formation energy", "method": {"name": "r²SCAN", "program": "dft", "known_error": "On oxides and halides in our tests, it missed measured formation enthalpies by 0.07 eV per atom and volumes by 1% on average. Its competing phases and elements may have used any of our builds. Put on one zero, their energies agreed within 0.13 meV per atom in nine of ten, but about one magnetic run in fifty ended in another state."}, "notes": ["A learned potential took the relaxation's first steps, and DFT finished it. No distortion of lower symmetry was looked for, except any that an order of spins or orbitals brings, so the crystal may be unstable against one.", "The values with spin–orbit coupling rest on a further run, with no atom moved. All the others leave it out.", "The hull is built from a list of measured and predicted phases of these elements, in the same method. Most of those were relaxed by a learned potential and then loosely by DFT, which in a few left the potential's cell as it was.", "In our tests the cohesive energies of 22 transition metals missed by 0.4 eV per atom on average, and a compound carries its elements' errors in proportion.", "The states at the Fermi level are averaged over about 0.1 eV.", "A label such as Ba1 counts that element's sites, in the structure's order.", "The formation energy is relative to bcc Ba, double hcp La, bcc Ta and O₂ molecules.", "Our list of phases has no other structure of this formula, so none was compared."], "caution": "Some of these results are doubtful; see the notes after them.", "values": {"formation_energy_eV_per_atom": -3.281, "energy_above_hull_meV_per_atom": 11, "cohesive_energy_eV_per_atom": 7.21, "band_gap_eV": 0.0, "states_at_fermi_level_per_eV_per_atom": 0.1, "unenhanced_sommerfeld_coefficient_mJ_per_K2_per_mol_of_atoms": 0.24, "density_g_per_cm3": 7.97, "volume_Å3_per_atom": 13.79, "magnetic_order": "none", "formation_energy_with_spin_orbit_eV_per_atom": -3.279, "band_gap_with_spin_orbit_eV": 0.0, "states_at_fermi_level_with_spin_orbit_per_eV_per_atom": 0.1, "dimensions_of_bonding": 3, "is_polar": true, "nearest_neighbours_Å": {"Ta–O": 1.94, "La–O": 2.47, "Ba–O": 2.77}, "neighbours": {"Ba1": "15 O at 2.79 to 3.37 Å", "Ba2 and Ba3": "13 O at 2.82 to 3.38 Å [more O from 3.56 Å]", "Ba4": "15 O (7 at 2.77 to 2.91 and 8 at 3.31 to 3.45 Å)", "La": "10 O (8 at 2.47 to 2.62 and 2 at 3.03 Å) [2 more O at 3.37 Å]", "Ta1, Ta2 and Ta3": "6 O at 1.94 to 2.05 Å [TaO₆ octahedron, angles 84 to 96°]", "O1, O2 and O8": "2 Ta at 1.94 to 1.99 Å (167 to 170° apart) and 1 Ba at 2.83 to 2.97 Å", "O3": "2 Ta at 2.04 Å (148° apart), 2 Ba at 2.79 and 2.87 Å and 1 La at 3.03 Å", "O4, O9 and O10": "2 Ta at 1.95 to 2.03 Å (144 to 146° apart) and 2 Ba at 2.77 to 2.95 Å", "O5": "2 Ta at 2.05 Å (163° apart), 1 La at 2.59 Å and 1 Ba at 2.97 Å", "O6": "2 Ta at 2.03 Å (175° apart), 1 La at 2.62 Å and 2 Ba at 3.23 and 3.45 Å", "O7": "2 Ta at 1.94 Å (172° apart) and 2 Ba at 3.30 and 3.31 Å", "O11": "2 Ta at 1.96 and 1.98 Å (178° apart) and 4 Ba at 3.28 to 3.37 Å", "O12": "2 Ta at 1.98 and 2.00 Å (153° apart) and 1 La at 2.47 Å"}, "shortest_distances_of_other_pairs_Å": {"La–Ta": 3.37, "Ba–Ta": 3.6, "Ta–Ta": 3.75, "Ba–Ba": 3.96}, "lowest_mixture_of_other_formulas": [{"formula": "BaTa2O6", "space_group": "Pbam", "share_of_atoms": 0.786, "formation_energy_eV_per_atom": -3.283, "structure_is_by_analogy": true}, {"formula": "LaTaO4", "space_group": "P2_1/c", "share_of_atoms": 0.095, "formation_energy_eV_per_atom": -3.521, "structure_is_from": "the Materials Project"}, {"formula": "LaTa3O9", "space_group": "P2_1/m", "share_of_atoms": 0.083, "formation_energy_eV_per_atom": -3.315, "structure_is_by_analogy": true}, {"formula": "BaTa8O14", "space_group": "Pbam", "share_of_atoms": 0.036, "formation_energy_eV_per_atom": -2.839, "structure_is_by_analogy": true}], "energy_above_that_mixture_meV_per_atom": 11}, "structure": {"cell": {"a": 7.915, "b": 10.329, "c": 15.175}, "sites": [["Ba", "2a", 0, 0, 0], ["Ba", "2a", 0, 0, 0.4095], ["Ba", "2b", 0, 0.5, 0.4934], ["Ba", "2b", 0, 0.5, 0.8974], ["La", "2a", 0, 0, 0.7065], ["Ta", "4c", 0.2505, 0, 0.1987], ["Ta", "8e", 0.2436, 0.3102, 0.3283], ["Ta", "8e", 0.2446, 0.3132, 0.074], ["O", "2a", 0, 0, 0.187], ["O", "2b", 0, 0.5, 0.711], ["O", "4c", 0.2366, 0, 0.8638], ["O", "4c", 0.2667, 0, 0.5336], ["O", "4d", 0, 0.1568, 0.5736], ["O", "4d", 0, 0.1824, 0.8269], ["O", "4d", 0, 0.3026, 0.0689], ["O", "4d", 0, 0.3275, 0.3367], ["O", "8e", 0.2325, 0.371, 0.6035], ["O", "8e", 0.2373, 0.1279, 0.2957], ["O", "8e", 0.2462, 0.2485, 0.4506], ["O", "8e", 0.2494, 0.1431, 0.7007]], "relaxed_in": "r²SCAN", "before_relaxation": {"source": "a guess, made by putting other elements into another crystal's structure, and relaxing or resizing it with learned potentials", "space_group": "Imm2", "cell": {"a": 7.9, "b": 10.326, "c": 15.191}, "sites": [["Ba", "2a", 0, 0, 0], ["Ba", "2a", 0, 0, 0.4094], ["Ba", "2b", 0, 0.5, 0.4934], ["Ba", "2b", 0, 0.5, 0.8999], ["La", "2a", 0, 0, 0.7078], ["Ta", "4c", 0.2503, 0, 0.1993], ["Ta", "8e", 0.2438, 0.3094, 0.3289], ["Ta", "8e", 0.2451, 0.3125, 0.0744], ["O", "2a", 0, 0, 0.1877], ["O", "2b", 0, 0.5, 0.712], ["O", "4c", 0.2328, 0, 0.8627], ["O", "4c", 0.2644, 0, 0.5352], ["O", "4d", 0, 0.1582, 0.5736], ["O", "4d", 0, 0.1851, 0.8279], ["O", "4d", 0, 0.3034, 0.0673], ["O", "4d", 0, 0.3301, 0.3382], ["O", "8e", 0.2338, 0.3716, 0.6039], ["O", "8e", 0.2359, 0.1275, 0.2963], ["O", "8e", 0.2454, 0.2486, 0.4509], ["O", "8e", 0.2488, 0.1441, 0.7009]]}}, "notes_on_the_results": {"notes": ["Through its 13 to 15 O, each Ba shares faces with 2 to 4 Ba, 0 to 1 La and 6 to 10 Ta, edges with 0 to 2 Ba, 0 to 1 La and 0 to 4 Ta, and corners with 5 Ba and 0 to 2 La. Through its 10 O, La shares faces with 1 Ba and 4 Ta, edges with 1 Ba and 4 Ta, and corners with 4 Ba. Through its 6 O, Ta1 shares faces with 4 Ba, and corners with 6 Ta (Ta–O–Ta 145 to 170°). Through its 6 O, Ta2 shares faces with 3 Ba and 1 La, an edge with 1 Ba, and corners with 6 Ta (Ta–O–Ta 146 to 178°). Through its 6 O, Ta3 shares faces with 3 Ba, edges with 1 Ba and 1 La, and corners with 6 Ta (Ta–O–Ta 144 to 178°).", "The relaxed crystal is itself among the listed phases, one built by analogy with a form of Ba₄MgTa₁₀O₃₀.", "No lower state came from starting with parallel or opposed spins.", "Its Fermi level lies about 0.4 eV above a gap of about 2.9 eV, with 1 electron between them for every 45 atoms. A functional without exact exchange, or a high symmetry, can spread out a carrier that the real crystal traps."]}, "run_times": {"relaxation_and_ground_state": ["The learned potential PET-MAD, first guess at the structure, which DFT may not use (45 atoms): 21 s on 4 vCPUs (AMD EPYC).", "r²SCAN single point, 15 runs: from 8 s (45 atoms, 32 k-points, light settings) to 80 s (45 atoms, 160 k-points, spin-polarised) on 16 vCPUs, summing to 9.3 min.", "r²SCAN relaxation (45 atoms, 72 k-points, 6 steps): 71 s on 16 vCPUs (Intel Xeon).", "r²SCAN single point with band energies (45 atoms, 72 k-points, bands at 95 k-points): 1.8 min on 16 vCPUs (Intel Xeon).", "r²SCAN single point with density of states (45 atoms, 36 k-points, 288-point k-mesh for the density of states): 44 s on 16 vCPUs (AMD EPYC).", "r²SCAN+SOC single point with density of states (45 atoms, 36 k-points, 288-point k-mesh for the density of states): 6.6 min on 16 vCPUs (Intel Xeon).", "Together these used 5.2 vCPU-hours."]}}